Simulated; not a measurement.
{"film": "amorphous In–Ga–Zn oxide (In:Ga:Zn = 2:1:2)", "defect": "one H in an oxygen vacancy", "method": "Plane-wave PAW DFT in VASP 6.6.1, with the potentials In_d, Ga_d_GW, Zn, O and H, at 450 eV, in a periodic amorphous cell of about 72 metal atoms, made self-consistent at the one k-point (¼, ¼, ¼). Each run begins with a rough one in PBEsol, which in a charged cell gives a BRMIX warning, as it starts from neutral atoms. Every run is a single point at a structure that r²SCAN relaxed in our DFT code, in a cell that a learned potential had quenched. A defect's structure is a minimum from a search about one site. It needn't be the lowest there, nor its charge the stable one. The cell has one defect for about 100 O, and a uniform background cancels any charge. Its O are matched to the perfect film's by the least movement, which also names any vacant site, and a distance from the defect is from the nearest of that site and its H. r²SCAN and LAK are meta-GGAs, and HSE06 is a screened hybrid. A hyperfine coupling, as ESR or ENDOR sees it, is between the cell's one unpaired electron and a nucleus, with the atoms at rest, scalar relativity and no spin–orbit coupling. It has an isotropic (Fermi contact) part and a dipolar one, and its principal values include both. The core's polarisation is included for O, and left out for the metals. The nuclear g-factors are 5.586 for ¹H, −0.758 for ¹⁷O, 1.231 for ¹¹⁵In, 1.344 for ⁶⁹Ga and 0.350 for ⁶⁷Zn, from PySCF's table. An atom's spin is that within its own sphere, so the atoms' spins add up to less than one, and H's small sphere holds only about 37% of a neutral H atom's. The spread is the share of the atoms over which the spin lies, by the participation ratio of their spins' sizes. The pattern's standard deviation is that in field of all the ESR lines together, resolved splittings included, from the couplings of all the cell's In, Ga and H, taken as those isotopes, over all directions, at a g of 2 and in a much greater field. It isn't one line's width, and where one nucleus gives most of it, ESR may see separate lines. In, Ga and Zn count as bonded to O within 2.65, 2.35 and 2.5 Å, and to H within 2.45, 2.2 and 2.25, and H to O within 1.3.", "film's_making": "The film is modelled by 7 cubic, periodic and stoichiometric cells of 161 atoms, with no surface and no hydrogen of their own. A learned potential cooled each from a melt, at 10 K/ps from 1,900 to 700 K, at no pressure. 1 more of this film's cells was dropped for beginning to crystallise. r²SCAN relaxed the cells to zero pressure, though a cube keeps a shear stress of about 1 GPa, and aged them: it put a vacancy (neutral, and +2) or a proton at each O, or a hydride beside each metal atom, relaxed, undid that and relaxed again, and kept any form that was over 0.04 eV lower with no O–O or metal–metal bond. A wider search can still find lower ones. A sputtered or ALD film isn't made so, and its structure may differ.", "known_errors": "Such a form is almost never the stable one, and many sites have none. Of about 2,100, 99% lay over the mean of the two neighbouring charges in HSE06, and a neutral H atom by 1.7 to 3.2 eV. In eight small radicals in r²SCAN, each element's largest principal values were on average within 3% of those of PySCF with all electrons. In another, whose spin lies in a p orbital of O, r²SCAN's isotropic part there was 50% too large, and HSE06's 4%. At a Zn with spin in its d shell, the core's term that is left out can exceed the isotropic coupling. In six defects' cells in r²SCAN, four k-points moved the largest isotropic coupling by at most 3%, though in three the gap closed, so a larger cell, which wasn't tried, might not hold the electron so. LAK's and HSE06's values are at r²SCAN's structure, and would differ at their own. No second code has repeated a film.", "lab_check": "Against the largest principal values at ten nuclei, of interstitial Zn in ZnSe, H in CaF₂, muonium in MgO and the radicals ZnH, GaO and InO, HSE06's median miss was 5%, with eight within 30%, which passes our bars of 15% and three quarters. r²SCAN's was 5%, and LAK's 6%. But the only Ga and In among them, in GaO and InO, were 46 and 68% too small in HSE06, 30 and 44% in r²SCAN, and 10 and 12% in LAK. We found no measured coupling of a vacancy, or in a film.", "series": "Hyperfine couplings: single H atoms in oxygen vacancies in amorphous In–Ga–Zn oxide (In:Ga:Zn = 2:1:2)", "cell": {"name": "cell 6, site 117", "atoms_with_no_defect": "In28 Ga14 Zn28 O91", "side_Å": 12.82, "film's_density_g/cm³": 6.03}, "charge": "0", "hydrogen_is": "H on metal", "metals_about_the_vacant_site_in_the_perfect_film": "In2Zn", "atoms_within_4_Å_of_the_defect_or_described_below,_by_their_numbers_in_this_cell,_xyz_in_Å": "the vacant site: -0.90 -1.03 -1.41; H 160: 0.00 0.00 0.00; Zn 66: 0.89 -0.71 -1.14; In 16: -1.69 0.71 0.03; In 7: -0.46 -1.89 -3.30; O 111: -1.15 0.67 2.10; O 146: -1.20 -2.85 0.49; O 97: -3.06 -0.83 0.37; O 113: 1.61 -2.29 -0.20; O 75: 2.05 0.62 -1.85; O 148: -1.66 1.69 -1.82; Zn 52: -2.27 -3.55 -1.06; O 81: 0.35 0.01 -4.03; O 124: -1.17 -3.90 -2.64; O 103: -2.44 -1.95 -4.09; Ga 28: -0.04 1.95 2.80; Zn 61: 2.72 -1.59 1.34; Ga 41: -2.48 -2.14 1.58; Ga 36: 0.46 -3.61 0.64; In 18: -0.59 1.86 -3.55; O 144: -4.13 -2.78 -1.51; O 91: 3.61 0.18 0.70; O 118: 2.17 -0.81 3.02; O 121: 1.68 2.41 2.43; O 143: -3.11 2.19 0.32; Ga 31: 3.55 1.07 -0.94; Ga 30: -4.62 -1.27 -0.50; In 17: -2.50 -4.08 -4.34", "about_this_form": ["A wider search in r²SCAN has since found a lower form at this site and charge."], "electrons": "one more than O²⁻, OH⁻, H⁻ and H₂ need", "energy_over_the_mean_of_the_two_neighbouring_charges'_forms_in_HSE06_in_dft,_which_is_positive_if_this_form_is_never_the_stable_one_eV": 1.12, "spin's_spread": {"r²SCAN": 0.042, "LAK": 0.04, "HSE06": 0.036}, "atom_with_the_most_spin_in_its_sphere": {"r²SCAN": "In 7", "LAK": "In 7", "HSE06": "In 7"}, "nuclei,_which_are_any_H_and_the_atoms_with_the_most_spin_or_contact_density": [{"nucleus": "¹H of atom 160", "neighbours_(and_how_many_O_each_metal_has)": "Zn at 1.61 Å (2 O), In at 1.83 Å (4 O); nearest O at 2.48 and 2.81 Å", "spin_in_s,_p_and_d": {"r²SCAN": "0.018 0.000 0.000", "LAK": "0.018 0.000 0.000", "HSE06": "0.016 0.000 0.000"}, "isotropic_coupling_MHz": {"r²SCAN": 70.0, "LAK": 69.7, "HSE06": 61.5}, "principal_values_MHz": {"r²SCAN": [67.6, 68.8, 73.7], "LAK": [67.2, 68.5, 73.5], "HSE06": [58.9, 60.1, 65.5]}}, {"nucleus": "¹¹⁵In of atom 7", "neighbours": "O at 2.05, 2.13, 2.20 and 2.23 Å; nearest metal Zn at 2.82 Å", "from_the_defect_Å": 2.13, "in_the_perfect_film": "O at 2.04, 2.15, 2.19, 2.20, 2.23 and 2.24 Å; nearest metal Zn at 3.03 Å", "moved_from_there_Å": 0.09, "spin_in_s,_p_and_d": {"r²SCAN": "0.096 0.085 0.009", "LAK": "0.104 0.094 0.006", "HSE06": "0.116 0.086 0.011"}, "isotropic_coupling_MHz": {"r²SCAN": 2939, "LAK": 2978, "HSE06": 3212}, "principal_values_MHz": {"r²SCAN": [2848, 2852, 3117], "LAK": [2879, 2887, 3168], "HSE06": [3112, 3120, 3404]}}, {"nucleus": "¹⁷O of atom 81", "neighbours_(and_how_many_O_each_metal_has)": "Zn at 1.97 Å (4 O), In at 2.13 Å (5 O), In at 2.20 Å (4 O), In at 2.25 Å (6 O)", "from_the_defect_Å": 3.09, "in_the_perfect_film": "Zn at 1.97 Å (4 O), In at 2.09 Å (4 O), In at 2.12 Å (6 O), In at 2.23 Å (6 O)", "moved_from_there_Å": 0.19, "spin_in_s,_p_and_d": {"r²SCAN": "0.009 0.109 0.000", "LAK": "0.009 0.108 0.000", "HSE06": "0.010 0.106 0.000"}, "isotropic_coupling_MHz": {"r²SCAN": -78, "LAK": -82, "HSE06": -80}, "principal_values_MHz": {"r²SCAN": [-57, -57, -119], "LAK": [-62, -63, -120], "HSE06": [-59, -60, -121]}}, {"nucleus": "⁶⁷Zn of atom 66", "neighbours": "O at 1.90 and 1.98 Å; H at 1.61 Å; nearest metal In at 2.82 Å", "from_the_defect_Å": 1.61, "in_the_perfect_film": "O at 1.96, 1.97, 2.00 and 2.00 Å; nearest metal In at 2.90 Å", "moved_from_there_Å": 0.57, "spin_in_s,_p_and_d": {"r²SCAN": "0.029 0.057 0.010", "LAK": "0.030 0.059 0.010", "HSE06": "0.031 0.058 0.009"}, "isotropic_coupling_MHz": {"r²SCAN": 129, "LAK": 128, "HSE06": 131}, "principal_values_MHz": {"r²SCAN": [117, 119, 151], "LAK": [115, 117, 152], "HSE06": [119, 120, 153]}}, {"nucleus": "¹⁷O of atom 124", "neighbours_(and_how_many_O_each_metal_has)": "Zn at 1.95 Å (4 O), In at 2.17 Å (5 O), In at 2.23 Å (6 O), In at 2.23 Å (4 O)", "from_the_defect_Å": 3.13, "in_the_perfect_film": "Zn at 1.96 Å (4 O), In at 2.11 Å (6 O), In at 2.15 Å (5 O), In at 2.19 Å (6 O)", "moved_from_there_Å": 0.18, "spin_in_s,_p_and_d": {"r²SCAN": "0.005 0.061 0.000", "LAK": "0.005 0.063 0.000", "HSE06": "0.006 0.060 0.000"}, "isotropic_coupling_MHz": {"r²SCAN": -44.2, "LAK": -46.3, "HSE06": -45.3}, "principal_values_MHz": {"r²SCAN": [-32.3, -32.4, -67.8], "LAK": [-35.0, -35.1, -68.7], "HSE06": [-33.4, -33.5, -68.9]}}, {"nucleus": "¹¹⁵In of atom 17", "neighbours": "O at 2.15, 2.15, 2.15, 2.16 and 2.17 Å; nearest metal Zn at 2.94 Å", "from_the_defect_Å": 4.52, "in_the_perfect_film": "O at 2.13, 2.14, 2.14, 2.15 and 2.16 Å; nearest metal Zn at 2.91 Å", "moved_from_there_Å": 0.12, "spin_in_s,_p_and_d": {"r²SCAN": "0.001 0.000 0.001", "LAK": "0.001 0.000 0.001", "HSE06": "0.002 0.000 0.001"}, "isotropic_coupling_MHz": {"r²SCAN": 45.1, "LAK": 33.3, "HSE06": 43.8}, "principal_values_MHz": {"r²SCAN": [44.3, 45.0, 46.1], "LAK": [32.5, 33.3, 34.2], "HSE06": [42.9, 43.5, 44.9]}}, {"nucleus": "¹¹⁵In of atom 18", "neighbours": "O at 2.04, 2.04, 2.13, 2.15 and 2.59 Å; nearest metal In at 3.12 Å", "from_the_defect_Å": 3.61, "in_the_perfect_film": "O at 2.00, 2.06, 2.09 and 2.10 Å; nearest metal In at 3.16 Å", "moved_from_there_Å": 0.06, "spin_in_s,_p_and_d": {"r²SCAN": "-0.001 0.000 0.000", "LAK": "-0.001 0.000 0.000", "HSE06": "-0.001 0.000 0.000"}, "isotropic_coupling_MHz": {"r²SCAN": -25.7, "LAK": -29.8, "HSE06": -23.3}, "principal_values_MHz": {"r²SCAN": [-24.0, -26.4, -26.8], "LAK": [-28.4, -30.1, -30.8], "HSE06": [-21.4, -24.1, -24.5]}}], "ESR_pattern's_standard_deviation_mT": {"whole": {"r²SCAN": 301.9, "LAK": 306.0, "HSE06": 329.9}, "without_the_nucleus_that_adds_most": {"r²SCAN": 6.7, "LAK": 5.9, "HSE06": 6.3}}, "run_times": ["r²SCAN single point with spin, and hyperfine couplings, in VASP (161 atoms): 1,647 s on 16 vCPUs (Intel Xeon).", "LAK single point with spin, and hyperfine couplings, in VASP (161 atoms): 1,884 s on 16 vCPUs (AMD EPYC).", "HSE06 single point with spin, and hyperfine couplings, in VASP (161 atoms): 3,164 s on 32 vCPUs (AMD EPYC)."]}